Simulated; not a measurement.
{"formula": "LaZn2", "space_group": "P-62m", "property": "plasma frequency and Fermi velocity", "method": {"name": "r²SCAN", "program": "The DFT code and BoltzTraP2 26.3.1", "known_error": "In our tests on 28 metals, its plasma frequencies missed the measured ones by 13% in the median and were mostly too high, most of all in the magnets Fe and FeSn, at 1.7 and 2.6 times the measured."}, "notes": ["BoltzTraP2 interpolated the bands from 1470 irreducible k-points. The sums over the Fermi surface are at 300 K, without spin–orbit coupling. The plasma frequency is Drude's, unscreened. All electrons are taken to have one mean free path λ, which isn't calculated. Correlations that make electrons heavier are left out."], "caution": "The crystal's structure or ground state is in some doubt; see the notes after the results.", "structure": {"cell": {"a": 7.123, "c": 4.504}, "sites": [["La", "3f", 0.4271, 0, 0], ["Zn", "1a", 0, 0, 0], ["Zn", "2d", "1/3", "2/3", 0.5], ["Zn", "3g", 0.7744, 0, 0.5]], "relaxed_in": "r²SCAN", "starting_structure": "a calculated one from the Alexandria database"}, "values": {"plasma_frequency_eV": 2.9, "rms_fermi_velocity_1e5_m_per_s": 3.4, "resistivity_times_mean_free_path_1e-16_ohm_m2": 21.2, "lowest_plasma_frequency_eV": 2.48, "highest_plasma_frequency_eV": 3.59, "resistivity_times_mean_free_path_along_best_axis_1e-16_ohm_m2": 14.2, "resistivity_times_mean_free_path_along_worst_axis_1e-16_ohm_m2": 28.0}, "ground_state": {"method": "r²SCAN", "program": "dft", "energy_above_hull_meV_per_atom": 64, "magnetic_order": "none"}, "notes_on_the_results": {"notes": ["The plasma frequency is 2.48 eV in the ab plane and 3.59 along c, with a root mean square of 2.90. On their own k-mesh, these sums have 0.61 states per eV and atom at the Fermi level.", "The resistivity times λ is 28.0 × 10⁻¹⁶ Ω m² in the ab plane and 14.2 along c, with a harmonic mean of 21.2.", "The remaining notes are on the crystal's structure and ground state.", "The crystal lies 64 meV per atom above another structure of this formula, one from the Materials Project in space group Imma."]}, "run_times": {"this_property": ["r²SCAN single point with band energies, 2 runs (9 atoms, 324 k-points): 31 s (bands at 48 k-points) and 40 s (bands at 96 k-points) on 4 vCPUs (Intel Xeon).", "r²SCAN single point with band energies, 7 runs (9 atoms, 324 k-points): from 14 s (bands at 231 k-points) to 67 s (bands at 320 k-points) on 16 vCPUs (Intel Xeon), summing to 4.3 min.", "BoltzTraP2, band interpolation and Boltzmann transport, 5 runs (9 atoms, 5 bands): from 2 s (48 irreducible k-points) to 16 s (1,470 irreducible k-points) on 4 vCPUs (AMD EPYC), summing to 29 s.", "Together these used 76 vCPU-minutes."]}}